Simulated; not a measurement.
{"step": "H2* → 2 H*", "covered_by": "Si*, 18 in the cell, or 16.1 a nm²", "face": "CoSi₂(111)", "about": "Part of a network of reactions for the thermal atomic layer deposition of CoSi2 on itself. The slab was cut from the crystal at rev-vdW-DF2's lattice (a = 5.349 Å), and is 10.7 Å thick, with its lowest 50% of atoms held and Si outermost. In rev-vdW-DF2 it had the lowest surface energy of 18 endings of 9 low-index faces that aren't polar, each in its smallest cell, at chemical potentials midway between those of the film's equilibria with its two neighbouring solids. In rev-vdW-DF2's tests of this slab with Cl, CO and an adatom, a finer k-mesh than the energies' moved an energy of adsorption by up to 0.02 eV (1.6%), a wider cell (where the site was the same) by 0.01 eV (1.2%), and more held layers by 0.09 eV (7.5%), where the percentages are of those energies' mean size.", "method": "Plane-wave PAW DFT in our DFT code. rev-vdW-DF2 made the structures and vibrations, from starts that learned potentials proposed, and r²SCAN+rVV10, optB88-vdW and RPBE are single points on those structures. optB88-vdW is close kin to rev-vdW-DF2, so their agreement shows little. RPBE has no dispersion, so it binds large fragments too weakly, to the slab and to each other. A star marks what is adsorbed. Energies are electronic, with no zero-point energy unless they say so. PET-MAD ran with D3 dispersion. The slab is Co36Si72, with its lowest 54 atoms held, in a cell of 1.12 nm² by 30 Å, with a dipole correction. Its k-mesh is 2×2 shifted for structures and 3×3 shifted for energies, which are extrapolated from a Gaussian smearing of 0.2 eV. Each energy had a search for lower electronic states. rev-vdW-DF2's also tested for a magnet, and the other methods have spin only where it found one. In a bond or a structure the slab's atoms are marked (s) and the layer's (l), and z is from the slab's highest atom under the layer alone. Atoms count as bonded within 1.22 times the sum of their covalent radii plus 0.1 Å, and hollows of different stacking aren't told apart. Wavenumbers are with the slab held still, so by the reduced mass the stretch of a bond to one of its atoms is too low, by up to about half where that atom is much the lighter. The layer is held still too, so the stretch of a heavy atom's bond to one of its light atoms can be several times too low. The layer serves as the surface. Its atoms stay near their places in the lowest arrangement found in which all touch the slab, and none of the slab's moves by over about 1.8 Å. Each energy is taken against that layer alone. Whatever the equation names is added to the whole layer. Whether such a layer would form, or last at a process's temperature, isn't tested here. Each reactant and product is at its lowest found, in a cell of its own with the whole layer. But H2* was sought by landing the free molecule, so a lower form may lie behind a barrier. A path may pass through such a form, and the values still count from the given one.", "the_layer_alone_in_rev-vdW-DF2": {"copies_by_their_bonds": {"Si to 1 Si": 9, "Si to 1 Co and 3 Si": 9}, "contacts_of_bonding_length_between_copies": {"Si–Si": 27}}, "search": "The learned potential PET-MAD began 18 scans and 40 guesses with the bonds half made, and refined the lowest. DFT tried 1 of its lowest paths, and a lower one may exist. Moves between sites are taken to be faster than the step.", "known_errors": ["Against 15 barriers of small molecules on Ru, Rh, Ir and NiAl, derived from measurements (three are those of functionals that match molecular beams, one of them RPBE), the mean absolute error was 0.41 eV (46% of the mean size) in rev-vdW-DF2, 0.50 (55%) in r²SCAN+rVV10, 0.35 (39%) in optB88-vdW and 0.16 (18%) in RPBE. On average rev-vdW-DF2 put the 7 from the gas 0.56 eV (77%) too low, the 5 splittings on the surface 0.29 eV (31%) too low and the 3 recombinations 0.28 eV (22%) too high. In rev-vdW-DF2, 29 differences between them of over 0.2 eV (0.87 on average) were 58% off, and 86% had the right sign. So rev-vdW-DF2 missed our pass mark (0.2 eV and 25%, with differences under 50% off and 85% right in sign). RPBE met it. Trends between faces are barely tested. No measured case had a halogen, a precursor or a large ligand, or was on Mo or a silicide.", "That check is of clean faces. Among spectators only two values were checked, water's binding among O on Ru and CO's barrier to burning among O on Rh (with 0.44 of a layer, against the measured 0.5), and the mean absolute error was 0.18 eV (20% of the mean size) in rev-vdW-DF2, 0.33 (37%) in r²SCAN+rVV10, 0.18 (21%) in optB88-vdW and 0.27 (30%) in RPBE. These are too few for a pass.", "A lower arrangement may exist. A fragment that is no step's reactant has seldom had such a start.", "Of 161 random states and tops on covered faces, a search twice as long from another seed found one lower by over 0.1 eV for 29 (18%), by 1.12 eV at most, and only a higher one for 25. It found one for 1 of the 2 that had none.", "In 14 random cases with no spin in the narrower cells, VASP's r²SCAN+rVV10 gave the saddles' heights over their two ends within 0.008 eV of this program's on average (1.0% of their mean size), and 0.04 eV at worst."], "outcome": "The top is a saddle that was converged on DFT's forces, with a negative curvature along its mode. DFT relaxations from its two sides gave the structures before and after it. Those could stop at 0.05 eV/Å, so either may be a shelf and no true minimum.", "top_above_the_reactants_eV": {"covered": {"rev-vdW-DF2": 0.75, "r²SCAN+rVV10": 0.63, "optB88-vdW": 0.82, "RPBE": 0.88, "range": "0.25 eV, 32% of their mean size (0.19 eV without RPBE)"}, "clean": {"rev-vdW-DF2": 0.56, "r²SCAN+rVV10": 0.4, "optB88-vdW": 0.62, "RPBE": 0.66}}, "top_above_the_free_molecule_eV": {"covered": {"rev-vdW-DF2": 0.71, "r²SCAN+rVV10": 0.59, "optB88-vdW": 0.77, "RPBE": 0.9, "range": "0.31 eV, 42% of their mean size (0.18 eV without RPBE)", "signs": "agree"}, "clean": {"rev-vdW-DF2": 0.51, "r²SCAN+rVV10": 0.36, "optB88-vdW": 0.55, "RPBE": 0.67}}, "top_above_the_products_eV": {"covered": {"rev-vdW-DF2": 1.49, "r²SCAN+rVV10": 1.64, "optB88-vdW": 1.58, "RPBE": 1.51, "range": "0.15 eV, 10% of their mean size (0.15 eV without RPBE)"}, "clean": {"rev-vdW-DF2": 1.22, "r²SCAN+rVV10": 1.37, "optB88-vdW": 1.17, "RPBE": 1.21}}, "reaction_energy_eV": {"covered": {"rev-vdW-DF2": -0.74, "r²SCAN+rVV10": -1.01, "optB88-vdW": -0.76, "RPBE": -0.63, "range": "0.38 eV, 48% of their mean size (0.27 eV without RPBE)", "signs": "agree"}, "clean": {"rev-vdW-DF2": -0.66, "r²SCAN+rVV10": -0.96, "optB88-vdW": -0.55, "RPBE": -0.55}}, "rise_of_the_top_from_the_clean_face_eV": {"rev-vdW-DF2": 0.2, "r²SCAN+rVV10": 0.23, "optB88-vdW": 0.22, "RPBE": 0.23, "range": "0.03 eV, 14% of their mean size (0.03 eV without RPBE)", "signs": "agree"}, "rates": {"about": "By transition-state theory, at kT/h over the highest in free energy of the top and the two sides, with no tunnelling, diffusion or count of equivalent paths. Where two fragments meet, a constant is per site, and is to be multiplied by both coverages. The adsorbate's atoms vibrate harmonically on a rigid slab, with imaginary modes and those under 50 cm⁻¹ raised to that, which understates the entropy of what is loosely bound. They leave out the layer's own vibrations and the entropy of its arrangements.", "°C": [200, 300, 400], "forward": {"rev-vdW-DF2_zero_point_change_to_the_top_eV": -0.03, "rev-vdW-DF2_prefactor_over_the_top_at_300_°C_per_s": "5.6e+09", "log10_rate_constant_per_s": {"rev-vdW-DF2": [2.2, 3.4, 4.2], "r²SCAN+rVV10": [3.5, 4.5, 5.1], "optB88-vdW": [1.5, 2.8, 3.7], "RPBE": [0.9, 2.3, 3.3], "range": [2.6, 2.2, 1.8], "range_without_RPBE": [2.0, 1.7, 1.4]}}, "backward": {"rev-vdW-DF2_zero_point_change_to_the_top_eV": -0.12, "rev-vdW-DF2_prefactor_over_the_top_at_300_°C_per_s": "8.0e+12", "log10_rate_constant_per_s": {"rev-vdW-DF2": [-1.7, 0.9, 2.7], "r²SCAN+rVV10": [-3.3, -0.5, 1.6], "optB88-vdW": [-2.7, 0.0, 2.0], "RPBE": [-1.9, 0.7, 2.5], "range": [1.6, 1.4, 1.1], "range_without_RPBE": [1.6, 1.4, 1.1]}}, "from_the_gas": {"about": "Of an ideal gas that is trapped at every collision, and then either leaves or takes this step, on 15 sites a nm².", "collisions_per_site_and_s_at_10_Pa": [57000.0, 52000.0, 48000.0], "log10_chance_per_collision": {"rev-vdW-DF2": [-9.0, -7.8, -6.9], "r²SCAN+rVV10": [-7.8, -6.7, -6.0], "optB88-vdW": [-9.6, -8.3, -7.3], "RPBE": [-11.0, -9.4, -8.2], "range": [3.2, 2.7, 2.2], "range_without_RPBE": [1.8, 1.6, 1.3]}}}, "in_rev-vdW-DF2": {"apart": {"H2*": "no bond to the slab", "H*": "H to 1 Si"}, "along_the_path": {"before": {"eV_against_the_top_on_the_structures_mesh": -0.74, "parting_H1–H2_Å": 0.75, "bonded": "no bond to the slab"}, "top": {"eV_against_the_top_on_the_structures_mesh": 0.0, "parting_H1–H2_Å": 1.02, "bonded": "H to 1 Si (×2)"}, "after": {"eV_against_the_top_on_the_structures_mesh": -1.45, "parting_H1–H2_Å": 3.85, "bonded": "H to 1 Si (×2)"}}, "at_the_top": {"bonds_to_the_slab_Å": {"H1–Si(l)": [1.81], "H2–Si(l)": [1.81]}, "bader_charge_e": -0.31, "bader_charges_e": {"H1": -0.15, "H2": -0.16}, "work_function_eV": {"the_layer_alone": 5.13, "with_it": 4.96}, "wavenumbers_cm-1": "1168i 411 684 926 1036 1174", "structure_Å": "H1 0.00 0.00 3.83; H2 -1.02 0.00 3.84; Si(l) 1.28 0.15 2.56; Si(l) -2.30 0.14 2.56"}}, "notes": ["On the clean face, the saddle's mode hardly changes the reacting H–H distance, so it's mainly another motion, such as a turn, a slide or an approach to the slab.", "The two faces' tops are bound in unlike ways, so their difference includes a change of path."], "run_times": ["a search for a fragment's layers with the learned potential PET-MAD (134 atoms): 4,875 s on 16 vCPUs (AMD EPYC).", "anneals by molecular dynamics, and relaxations with a learned potential, and not DFT (126 atoms): 145 s on one shared H100.", "relaxations with a learned potential, and not DFT (126 atoms): 2 s on one shared H100.", "rev-vdW-DF2 relaxation of a slab in our DFT code, 2 runs (126 atoms): 55 to 87 s each on 16 vCPUs (AMD EPYC).", "rev-vdW-DF2 single point on a slab in our DFT code, with a search for lower electronic states, 4 runs (126 to 128 atoms): 33 to 724 s each on 16 vCPUs (AMD EPYC, Intel Xeon).", "a search for a fragment's poses with the learned potential PET-MAD (128 atoms): 189 s on 16 vCPUs (AMD EPYC).", "a search for a step's saddles with the learned potential PET-MAD (128 atoms): 1,257 s on 16 vCPUs (AMD EPYC).", "rev-vdW-DF2 search for a saddle and its ends in our DFT code, with the learned potential PET-MAD choosing the steps (128 atoms): 6,496 s on 16 vCPUs (Intel Xeon).", "r²SCAN+rVV10 single point on a slab in our DFT code, with a search for lower electronic states, 2 runs (126 to 128 atoms): 220 to 645 s each on 16 vCPUs (AMD EPYC, Intel Xeon).", "optB88-vdW single point on a slab in our DFT code, with a search for lower electronic states, 2 runs (126 to 128 atoms): 64 to 102 s each on 16 vCPUs (AMD EPYC, Intel Xeon).", "RPBE single point on a slab in our DFT code, with a search for lower electronic states, 2 runs (126 to 128 atoms): 53 to 60 s each on 16 vCPUs (AMD EPYC).", "rev-vdW-DF2 force constants of an adsorbate by finite differences in our DFT code (128 atoms): 247 s on 16 vCPUs (AMD EPYC)."]}